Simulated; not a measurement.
{"formula": "Rb2LaCeO4", "space_group": "P2/m", "property": "Bader charges", "method": {"name": "r²SCAN+U (U = 1 eV on Ce), with Bader's analysis of the density", "program": "our DFT code", "known_error": "In our tests on over 100 crystals, our DFT code's and VASP's mean charges of an element differed by 0.01 e in the median, and by about 0.3 e at most, in perchlorates, where our DFT code's match a calculation with all the electrons."}, "notes": ["A Bader charge is not an oxidation state: in a salt it's usually smaller, and in an alloy it also counts how the atoms share the space.", "Our own script averages the atoms' charges, and gives any maximum of the density on a bond between two like atoms of a non-metal or metalloid to those atoms.", "The remaining notes are on the crystal's structure and ground state.", "In our tests on UO₂, CeO₂ and CeF₃, the gap in r²SCAN+U was about 1 to 3 eV too narrow (against the measured gaps in Chen and Kaltsoyannis, J. Phys. Chem. C 126, 11426, 2022; Lukens et al., Chemical Science, 2023; and Itoh et al., Journal of Luminescence, 2009).", "r²SCAN+U can choose the wrong magnetic order, or give one to a crystal that really has none."], "values": {"mean_charges_e": {"Rb": 0.8, "La": 2.04, "Ce": 2.04, "O": -1.42}, "mean_basin_volumes_Å3": {"Rb": 25.1, "La": 19.4, "Ce": 18.8, "O": 16.8}}, "structure": {"cell": {"a": 6.426, "b": 3.711, "c": 6.875, "beta": 108.18}, "sites": [["Rb", "1a", 0, 0, 0], ["Rb", "1e", 0.5, 0.5, 0], ["La", "1f", 0, 0.5, 0.5], ["Ce", "1g", 0.5, 0, 0.5], ["O", "2m", 0.2305, 0, 0.6818], ["O", "2n", 0.2754, 0.5, 0.3181]], "relaxed_in": "r²SCAN+U (U = 1 eV on Ce)", "starting_structure": "a calculated one from the Alexandria database"}, "ground_state": {"method": "r²SCAN+U", "program": "our DFT code", "energy_above_hull_meV_per_atom": 0, "magnetic_order": "antiferromagnetic"}, "run_times": {"this_property": ["Our DFT code, r²SCAN+U single point with Bader charges (16 atoms, 128 k-points, spin-polarised): 1.8 min on 16 vCPUs (Intel Xeon)."]}}